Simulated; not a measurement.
{"formula": "Sr3Pd7Zn2", "space_group": "R-3m", "property": "orbital make-up of the electronic states", "method": {"name": "r²SCAN, with Löwdin's projections of the states", "program": "our DFT code", "known_error": "In our tests on 61 crystals, our DFT code and VASP agreed within 0.05 eV on a centre and 1 point on a share nine times in ten, but another choice of orbitals often changes a share by 10 to 60% of itself, and typically moves a centre by 0.1 eV, or by 0.3 for an early metal's d and 0.7 for a metal's p."}, "notes": ["Our DFT code projects the states on free atoms' orbitals, made orthogonal by Löwdin's method, and our own script averages over energy, so counts and shares are approximate.", "A shell's centre is the mean energy of the middle 80% of its filled states, over all its element's atoms, and its marks are the means around their 10% and 90% points. Its count includes its share of the bonds, so a formally empty shell has one too.", "In our tests against measurement (in arXiv:1505.05245 and arXiv:2007.11150), r²SCAN put the d states of Zn and Cd 1.6 to 3.2 eV too high.", "Energies are from the Fermi level, and states are counted down to −12 eV, or −17 for Zn 3d. A shell may have gaps between its marks, so its centre is a mean and needn't be a level. Weight in a distant band can pull a mark far out, and the centre too.", "Densities of states are of both spins, and are converged to about 5%, except beside narrow peaks and in dips. Those at the Fermi level are averaged over about 0.1 eV, so beside a steep edge they take in its tail.", "The empty d shell of Sr is projected on for the shares, and not for the counts.", "The d shell of Sr is wide enough to take in part of the neighbours' states, so its weight at the Fermi level can be too high."], "caution": "Some of these results are doubtful; see the notes after them.", "structure": {"cell": {"a": 5.612, "c": 25.447}, "sites": [["Sr", "3a", 0, 0, 0], ["Sr", "6c", 0, 0, 0.1402], ["Pd", "3b", 0, 0, 0.5], ["Pd", "18h", 0.1669, 0.8331, 0.2554], ["Zn", "6c", 0, 0, 0.3331]], "relaxed_in": "r²SCAN", "starting_structure": "a guess, made by putting other elements into another crystal's structure, and relaxing or resizing it with learned potentials"}, "values": {"filled_shells": {"Pd 4d": {"electrons_per_atom": 9.6, "centre_eV": -2.77, "lower_mark_eV": -4.2, "upper_mark_eV": -1.4}, "Zn 3d": {"electrons_per_atom": 10.0, "centre_eV": -7.35, "lower_mark_eV": -7.4, "upper_mark_eV": -6.8}}, "states_at_the_fermi_level_per_eV_per_atom": 0.37, "mean_states_per_eV_per_atom_in_ranges_from_the_fermi_level": {"−1.5 to 0 eV": 0.52, "−0.3 to 0 eV": 0.3, "0 to 0.3 eV": 0.34, "0 to 1.5 eV": 0.39}, "shares_at_the_fermi_level_percent": {"Pd 4d": 30, "Sr 4d": 21, "the rest": 48}, "states_at_the_fermi_level_per_eV_per_atom_of_its_element": {"Sr 4d": 0.32, "Pd 4d": 0.19, "Zn 3d": 0.008}}, "ground_state": {"method": "r²SCAN", "program": "our DFT code", "energy_above_hull_meV_per_atom": 0, "magnetic_order": "none"}, "notes_on_the_results": {"notes": ["Within 1.5 eV of the Fermi level the density of states, per eV and atom and averaged over about 0.1 eV, is highest (1.18) at the lower end of that range. Within 1.5 eV of the Fermi level it is lowest (0.26) at −0.25 eV.", "The rest of the states lies in shells that aren't named, such as most elements' outer s, or in no orbital, as between the atoms. At the Fermi level it is so large that the named shells are a poor description. Most metals' empty p shells aren't projected on, so their neighbours' counts and shares take in part of that weight."]}, "run_times": {"this_property": ["Our DFT code, r²SCAN single point with density of states, 2 runs (12 atoms, 8×8×8 k-mesh, 14×14×14 k-mesh for the density of states): 46 to 52 s each on 16 vCPUs (AMD EPYC).", "Of these, the runs added for the analysis of the shells (methods run: r²SCAN) used 12 vCPU-minutes.", "Of these, the runs added for the analysis of the Fermi level (methods run: r²SCAN) used 14 vCPU-minutes.", "A calculation may also rest on runs that weren't added for it."]}}